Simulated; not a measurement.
{"formula": "NaH2PO4", "space_group": "P2_1/c", "property": "spin–orbit splittings at the band edges", "method": {"name": "r²SCAN with spin–orbit coupling", "program": "dft", "known_error": "In our tests on 11 semiconductors with no atom heavier than tellurium, r²SCAN's split-off energies were typically 5% under the measured ones (in Carrier and Wei, arXiv:cond-mat/0403409), while its gaps are usually too narrow, and its spin splittings have had only one test against measurement (Sakano et al., arXiv:1205.3005)."}, "notes": ["The bands, and so the gap, were made self-consistent with spin–orbit coupling, with no atom moved.", "The crystal has an inversion, which with time reversal keeps every level twofold, so no band's spins are split.", "Coordinates of k are in the reciprocal axes of the conventional cell.", "The remaining notes are on the crystal's structure and ground state.", "The gap in r²SCAN is typically 20 to 30% too narrow, by our tests."], "caution": "The crystal's structure or ground state is in some doubt; see the notes after the results.", "structure": {"cell": {"a": 6.811, "b": 13.407, "c": 7.286, "beta": 92.84}, "sites": [["Na", "4e", 0.1408, 0.0983, 0.5029], ["Na", "4e", 0.3534, 0.6023, 0.2659], ["H", "4e", 0.0025, 0.5316, 0.3435], ["H", "4e", 0.0525, 0.7264, 0.6504], ["H", "4e", 0.4478, 0.2335, 0.5227], ["H", "4e", 0.4864, 0.5939, 0.6172], ["P", "4e", 0.1759, 0.1298, 0.9859], ["P", "4e", 0.329, 0.6314, 0.8557], ["O", "4e", 0.0741, 0.0971, 0.1651], ["O", "4e", 0.0792, 0.2313, 0.9224], ["O", "4e", 0.1478, 0.0515, 0.8373], ["O", "4e", 0.1987, 0.5723, 0.9754], ["O", "4e", 0.2488, 0.725, 0.7653], ["O", "4e", 0.3906, 0.1542, 0.0325], ["O", "4e", 0.406, 0.5568, 0.7057], ["O", "4e", 0.4776, 0.1596, 0.5213]], "relaxed_in": "r²SCAN", "starting_structure": "a measured one from the Crystallography Open Database"}, "values": {"r²SCAN_gap_without_the_coupling_eV": 6.1, "r²SCAN_gap_with_the_coupling_eV": 6.1, "valence_top_at": "zone-boundary point k = (0.5, 0, 0)", "conduction_bottom_at": "Γ", "valence_spin_splitting_meV": 0, "valence_spin_splitting_coefficient_α_eV_Å": 0, "conduction_spin_splitting_meV": 0, "conduction_spin_splitting_coefficient_α_eV_Å": 0}, "ground_state": {"method": "r²SCAN", "program": "dft", "energy_above_hull_meV_per_atom": 0, "magnetic_order": "none"}, "notes_on_the_results": {"notes": ["Without the coupling, neither edge is a threefold level that lies clear of the other bands, so no split-off energy is given.", "The remaining notes are on the crystal's structure and ground state.", "Learned potentials relaxed some other structures of this formula and put them higher, and DFT didn't calculate them, so one may still be lower."]}, "run_times": {"this_property": ["r²SCAN+SOC single point with band energies (64 atoms, 16 k-points, with a search for the band edges over many further k-points): 47 s on 16 vCPUs (AMD EPYC)."]}}